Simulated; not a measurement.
{"formula": "Cs2PuO2Cl4", "space_group": "C2/m", "property": "phonon spectrum", "method": {"name": "harmonic phonons by finite displacements in r²SCAN+rVV10", "program": "The DFT code for the forces and phonopy 4.13 for the interpolation, with our own scripts for the force constants and sums", "known_error": "In our tests of r²SCAN on magnetic insulators, mostly with a U, the highest optical frequency at Γ, without any longitudinal shift, was typically 1% from the measured one and at worst 35% (17 crystals), and the entropy, which lacks the spins' part, up to 22% too low (4)."}, "notes": ["The force constants are from frozen waves at 6 distinct wavevectors, on a superlattice that is at least 11 Å across.", "The LO–TO splitting is from Born charges and ε∞ found by perturbation theory with PBEsol+U, on the crystal as relaxed in PBEsol+U, with a U of 4 eV on Pu, so the longitudinal modes and the highest frequency are less sure than the rest.", "The optical frequencies at Γ are without the shift of the longitudinal modes.", "The sums over the modes are given whether or not the crystal survives to each temperature, and leave out anharmonicity, thermal expansion and the spins' part.", "An instability between the calculated wavevectors could be missed, as could a weak one to a uniform strain.", "The Debye temperature is that of a Debye spectrum with the same mean frequency, and can lie far from the usual one, which rests on the sound waves.", "The dispersion's lines are in the reciprocal axes of the conventional cell, and run from Γ up to the wave that doubles the primitive cell. A point with * is interpolated, which is least sure for the lowest branches, and can make a real mode imaginary. At ζ = 0 the longitudinal modes have their shift for that direction.", "Wavevectors q are in the reciprocal axes of the conventional cell.", "The vibrations are calculated without spin–orbit coupling, which can shift them with such heavy atoms.", "We haven't tested the vibrations of any compound of Np, Pu, Am or Cm against measurement.", "The remaining notes are on the crystal's structure and ground state.", "A partly filled 5f shell has several states in r²SCAN, and a calculation can end in one that is up to 0.1 eV per atom above the lowest, with another gap and another ranking of the magnetic orders.", "r²SCAN puts the filled 5f levels of plutonium too high and the empty ones too low, so the real gap may be much wider than r²SCAN's, as it was by 1.5 to 2 eV in our tests of three dioxides.", "r²SCAN+rVV10 can choose the wrong magnetic order, or give one to a crystal that really has none."], "caution": "The crystal's structure or ground state is in some doubt; see the notes after the results.", "values": {"has_imaginary_modes": false, "highest_frequency_cm-1": 957, "optical_frequencies_at_gamma_cm-1": [40, 50, 55, 58, 64, 65, 77, 91, 100, 113, 116, 120, 120, 132, 143, 200, 220, 235, 241, 255, 300, 302, 829, 941], "highest_longitudinal_frequency_at_gamma_cm-1": 957, "frequencies_at_zone_boundary_cm-1": {"q = (1/2, 1/2, 0)": [28, 28, 42, 42, 46, 54, 55, 65, 68, 80, 91, 100, 103, 119, 127, 128, 131, 141, 199, 231, 233, 253, 255, 300, 310, 830, 944], "q = (1, 0, 0)": [28, 31, 37, 49, 50, 60, 62, 64, 65, 73, 89, 89, 111, 116, 131, 133, 137, 138, 199, 218, 236, 247, 260, 304, 305, 833, 947], "q = (0, 0, 1/2)": [31, 31, 36, 47, 47, 48, 60, 62, 70, 82, 85, 97, 101, 117, 119, 130, 132, 148, 197, 223, 233, 249, 256, 300, 303, 832, 948], "q = (1/2, 1/2, 1/2)": [33, 35, 39, 45, 46, 58, 63, 63, 72, 78, 85, 100, 105, 108, 124, 128, 135, 148, 195, 234, 235, 242, 255, 301, 305, 833, 944], "q = (1, 0, 1/2)": [38, 38, 40, 43, 48, 57, 62, 64, 70, 77, 83, 91, 109, 112, 122, 138, 141, 142, 194, 222, 234, 244, 262, 302, 307, 837, 942]}, "dispersion_cm-1": {"(ζ, 0, 0)": {"ζ = 0": [0, 0, 0, 40, 50, 55, 58, 64, 72, 77, 91, 100, 113, 116, 120, 132, 137, 143, 200, 220, 235, 251, 255, 302, 302, 829, 951], "ζ = 1/2*": [18, 19, 34, 42, 52, 56, 58, 63, 73, 73, 90, 95, 113, 116, 125, 132, 137, 141, 200, 219, 235, 249, 258, 303, 304, 831, 949], "ζ = 1": [28, 31, 37, 49, 50, 60, 62, 64, 65, 73, 89, 89, 111, 116, 131, 133, 137, 138, 199, 218, 236, 247, 260, 304, 305, 833, 947]}, "(0, ζ, 0)": {"ζ = 0": [0, 0, 0, 40, 50, 55, 64, 65, 66, 77, 91, 100, 113, 118, 120, 130, 132, 143, 200, 220, 241, 255, 260, 300, 310, 829, 941], "ζ = 1/2*": [25, 33, 42, 43, 47, 52, 54, 66, 67, 80, 89, 98, 104, 122, 122, 128, 132, 141, 199, 229, 234, 250, 260, 301, 309, 830, 943], "ζ = 1": [28, 31, 37, 49, 50, 60, 62, 64, 65, 73, 89, 89, 111, 116, 131, 133, 137, 138, 199, 218, 236, 247, 260, 304, 305, 833, 947]}, "(0, 0, ζ)": {"ζ = 0": [0, 0, 0, 40, 50, 55, 58, 65, 70, 77, 91, 100, 116, 120, 120, 127, 132, 143, 200, 220, 235, 254, 255, 301, 302, 829, 950], "ζ = 1/4*": [17, 19, 34, 41, 51, 53, 53, 64, 70, 79, 93, 93, 110, 119, 120, 127, 132, 146, 199, 222, 234, 251, 256, 301, 302, 830, 949], "ζ = 1/2": [31, 31, 36, 47, 47, 48, 60, 62, 70, 82, 85, 97, 101, 117, 119, 130, 132, 148, 197, 223, 233, 249, 256, 300, 303, 832, 948]}}, "density_of_states": {"bin_width_cm-1": 50, "percent_of_modes": [17, 27, 22, 4, 10, 4, 7, 0, 0, 0, 0, 0, 0, 0, 0, 0, 4, 0, 4, 0]}, "mean_frequency_cm-1": 185, "mean_frequency_by_element_cm-1": {"Cs": 57, "Pu": 128, "O": 417, "Cl": 147}, "debye_temperature_of_the_mean_frequency_K": 355, "widest_gap_cm-1": 518, "branch_groups": [{"branches": 18, "range_cm-1": [0, 149], "kinetic_energy_percent": {"Cl": 45, "Cs": 33, "Pu": 13}}, {"branches": 1, "range_cm-1": [194, 200], "kinetic_energy_percent": {"O": 77, "Cl": 23}}, {"branches": 4, "range_cm-1": [218, 265], "kinetic_energy_percent": {"Cl": 90}}, {"branches": 2, "range_cm-1": [300, 311], "kinetic_energy_percent": {"O": 82, "Pu": 16}}, {"branches": 1, "range_cm-1": [829, 837], "kinetic_energy_percent": {"O": 100}}, {"branches": 1, "range_cm-1": [941, 957], "kinetic_energy_percent": {"O": 88, "Pu": 12}}], "zero_point_energy_meV_per_atom": 34.4, "vibrational_free_energy_meV_per_atom": {"50 K": 33, "100 K": 26, "200 K": -1, "298 K": -37, "600 K": -192, "1000 K": -455}, "vibrational_entropy_J_per_K_mol_atoms": {"50 K": 8.4, "100 K": 18.2, "200 K": 31.6, "298 K": 40.3, "600 K": 56.7, "1000 K": 69.2}, "isochoric_heat_capacity_J_per_K_mol_atoms": {"50 K": 11.1, "100 K": 17.1, "200 K": 21.1, "298 K": 22.6, "600 K": 24.1, "1000 K": 24.6}, "isochoric_specific_heat_at_298_K_J_per_g_K": 0.297, "mean_on_site_force_constant_N_per_m": {"Cs": 29, "Pu": 765, "O": 264, "Cl": 56}, "rms_displacement_along_one_axis_at_298_K_Å": {"Cs": 0.166, "Pu": 0.137, "O": 0.19, "Cl": 0.171}, "rms_displacement_along_one_axis_at_0_K_Å": {"Cs": 0.051, "Pu": 0.037, "O": 0.076, "Cl": 0.066}, "rms_displacement_by_axis_at_298_K_Å": {"Cs": {"a": 0.153, "b": 0.18, "c": 0.162}, "Pu": {"a": 0.134, "b": 0.14, "c": 0.139}, "O": {"a": 0.167, "b": 0.231, "c": 0.171}, "Cl": {"a": 0.168, "b": 0.162, "c": 0.174}}}, "structure": {"cell": {"a": 11.721, "b": 7.63, "c": 5.769, "beta": 99.93}, "sites": [["Cs", "4i", 0.3371, 0, 0.6833], ["Pu", "2a", 0, 0, 0], ["O", "4i", 0.115, 0, 0.2365], ["Cl", "8j", 0.1018, 0.2526, 0.7914]], "relaxed_in": "r²SCAN+rVV10", "starting_structure": "a measured one from the Crystallography Open Database"}, "ground_state": {"method": "r²SCAN+rVV10", "program": "dft", "energy_above_hull_meV_per_atom": 0, "magnetic_order": "ferromagnetic", "kind_of_order_is_decided_in_this_method": false}, "notes_on_the_results": {"notes": ["The zone's boundary is listed only where a wave doubles the cell. The softest mode there has 46% of its kinetic energy on Pu, 31% on Cs and 17% on Cl.", "The forces are those of its calculated ferromagnetic order at 0 K.", "The remaining notes are on the crystal's structure and ground state.", "The ground state's moments on plutonium are the spins alone, without the orbital moments that spin–orbit coupling brings. The real moments on plutonium, and their order, may be quite different, or they may vanish.", "The magnetic order is undecided, since the lowest states are too close to rank with confidence.", "The gap depends on the order: in r²SCAN+rVV10 and on the same k-points, another state, with opposed spins and no net moment, has a gap that is 0.09 eV wider."]}, "run_times": {"this_property": ["r²SCAN+rVV10 single point, 76 runs (spin-polarised): from 57 s (9 atoms, 96 k-points) to 7.7 min (18 atoms, 48 k-points) on 16 vCPUs (AMD EPYC), summing to 6.7 h.", "PBEsol+U single point, 5 runs (9 atoms, spin-polarised): from 7 s (24 k-points, light settings) to 48 s (160 k-points) on 4 vCPUs (AMD EPYC), summing to 1.7 min.", "PBEsol+U single point (9 atoms, 36 k-points, spin-polarised): 21 s on 16 vCPUs (AMD EPYC).", "PBEsol+U search for the lowest filling of the orbitals, 2 runs (9 atoms, 12 k-points, spin-polarised, light settings): 7 to 38 s each on 4 vCPUs (AMD EPYC).", "PBEsol+U relaxation, 2 runs (9 atoms, spin-polarised): 26 s (32 k-points, 2 steps) and 2.0 min (36 k-points, 10 steps) on 4 vCPUs (AMD EPYC).", "PBEsol+U single point with band energies, 2 runs (9 atoms, 160 k-points, spin-polarised): 14 s (bands at 38 k-points) and 16 s (bands at 79 k-points) on 16 vCPUs (AMD EPYC).", "PBEsol+U DFPT permittivity and Born charges with their ground state (9 atoms, 50 k-points, 144-point k-mesh for the field's response in a reduced basis, 288-point k-mesh for the sum of the electric susceptibility, spin-polarised): 2.1 min on 16 vCPUs (AMD EPYC).", "phonopy, phonon spectrum and thermal properties from given force constants (9 atoms): 2 s on 4 vCPUs (AMD EPYC).", "phonopy, phonon density of states from given force constants (9 atoms): 2 s on 4 vCPUs (AMD EPYC).", "phonopy, phonon dispersion from given force constants (9 atoms): 1 s on 4 vCPUs (AMD EPYC).", "Together these used 108 vCPU-hours."]}}